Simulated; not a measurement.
{"formula": "Sb2O5", "space_group": "C2/c", "property": "lattice thermal conductivity", "of": {"temperature_K": 300}, "method": {"name": "the phonons' Boltzmann equation with three-phonon, four-phonon and isotope scattering, and wave-like tunnelling between branches, on forces from r²SCAN", "program": "The DFT code, phono3py 4.13 and FourPhonon 1.3, with our own scripts for the force constants", "known_error": "In our test of r²SCAN near 300 K on 44 crystals that are bonded in three dimensions, it lay typically 13% above single crystals' measured values and 50% above polycrystals', and one in ten was off by a factor of 2."}, "notes": ["The conductivity is a mean over directions, for the perfect lattice as it is at 0 K, whether or not that survives to this temperature.", "The force constants were fitted to the forces in 100 randomly displaced supercells, with Born charges found by perturbation theory with r²SCAN.", "The strongest bonds set the cubic forces' share, which says little of a loosely held atom.", "The carriers' medians are weighted by the heat that each mode carries, and that of the free path needn't be the product of the other two. These medians follow whichever modes still carry the heat, so more scattering can raise them.", "Branches are counted from the lowest at each wavevector.", "The phonons' mesh has 594 wavevectors, and a listed mode's share of the heat is that of all its equivalent wavevectors together. The modes nearest Γ also stand for the longer waves that the mesh misses, so their shares, and those of the lowest frequencies, depend on the mesh.", "Tunnelling between branches is in the conductivity, and is left out of the shares of the heat and of the medians.", "The grains' walls are taken to scatter every phonon. The values by axis within one grain have the bulk crystal's tunnelling.", "Wavevectors q are in the reciprocal axes of the conventional cell.", "The values leave out spin–orbit coupling.", "The remaining notes are on the crystal's structure and ground state.", "The gap in r²SCAN is typically 20 to 30% too narrow, by our tests."], "values": {"conductivity_W_per_m_K": 17, "conductivity_by_axis_W_per_m_K": {"a": 14, "b": 17, "c": 20}, "principal_conductivities_W_per_m_K": [14, 17, 20], "isotopically_pure_conductivity_W_per_m_K": 17, "conductivity_in_100_nm_grains_W_per_m_K": 9.4, "conductivity_by_axis_within_one_100_nm_grain_W_per_m_K": {"a": 7.4, "b": 9.6, "c": 11}, "frequency_below_which_heat_is_carried_in_100_nm_grains_cm-1": {"50%": 100, "90%": 228}, "percent_of_heat_by_the_lowest_three_branches_in_100_nm_grains": 61, "lattice_thermal_diffusivity_mm2_per_s": 6.5, "isochoric_heat_capacity_MJ_per_m3_K": 2.6, "heat_carriers": {"median_free_path_nm": 76, "median_speed_km_per_s": 3.3, "median_lifetime_ps": 20, "percent_of_heat_capacity_that_carries_half_the_heat": 1.2}, "frequency_below_which_heat_is_carried_cm-1": {"50%": 75, "90%": 170}, "percent_of_heat_by_frequency_cm-1": {"0 to 25": 4, "25 to 50": 24, "50 to 75": 22, "75 to 100": 18, "100 to 125": 8, "125 to 150": 9, "150 to 175": 6, "175 to 200": 2, "200 to 225": 1, "225 to 250": 1, "over 250": 5}, "percent_of_heat_by_branch": {"1": 31, "2": 24, "3": 21, "4": 4, "5": 5, "6": 5, "7 to 42": 9}, "modes_that_carry_the_most_heat": [{"branch": 3, "at": "q = (0, 0, 1/9)", "equivalent_wavevectors": 2, "frequency_cm-1": 43, "speed_km_per_s": 6.2, "lifetime_ps": 76, "percent_of_heat": 2.5}, {"branch": 1, "at": "q = (0, 0, 1/9)", "equivalent_wavevectors": 2, "frequency_cm-1": 21, "speed_km_per_s": 3.3, "lifetime_ps": 220, "percent_of_heat": 2.1}, {"branch": 3, "at": "q = (0, 1/11, 0)", "equivalent_wavevectors": 2, "frequency_cm-1": 38, "speed_km_per_s": 5.9, "lifetime_ps": 79, "percent_of_heat": 2.1}, {"branch": 1, "at": "q = (1/3, 0, 0)", "equivalent_wavevectors": 2, "frequency_cm-1": 27, "speed_km_per_s": 2.8, "lifetime_ps": 190, "percent_of_heat": 1.8}, {"branch": 1, "at": "q = (0, 1/11, 1/9)", "equivalent_wavevectors": 4, "frequency_cm-1": 28, "speed_km_per_s": 2.9, "lifetime_ps": 130, "percent_of_heat": 1.8}, {"branch": 2, "at": "q = (0, 1/11, 1/9)", "equivalent_wavevectors": 4, "frequency_cm-1": 30, "speed_km_per_s": 3.3, "lifetime_ps": 100, "percent_of_heat": 1.7}, {"branch": 3, "at": "q = (1/3, 1/11, 0)", "equivalent_wavevectors": 4, "frequency_cm-1": 66, "speed_km_per_s": 5.7, "lifetime_ps": 28, "percent_of_heat": 1.6}, {"branch": 3, "at": "q = (1/3, 0, −1/9)", "equivalent_wavevectors": 2, "frequency_cm-1": 64, "speed_km_per_s": 6.2, "lifetime_ps": 40, "percent_of_heat": 1.6}], "heat_capacity_weighted_anharmonic_linewidth_percent_of_frequency": 1.1, "cubic_forces_at_classical_thermal_displacements_percent_of_harmonic": 14, "four_phonon_percent_of_heat_carrying_phonons_scattering": 3, "tunnelling_percent_of_conductivity": 2}, "structure": {"cell": {"a": 12.697, "b": 4.807, "c": 5.447, "beta": 103.74}, "sites": [["Sb", "8f", 0.1381, 0.241, 0.2805], ["O", "4e", 0, 0.4191, 0.25], ["O", "8f", 0.1029, 0.0848, 0.951], ["O", "8f", 0.2026, 0.4209, 0.6234]], "relaxed_in": "r²SCAN", "starting_structure": "a measured one from the Crystallography Open Database"}, "ground_state": {"method": "r²SCAN", "program": "dft", "energy_above_hull_meV_per_atom": 0, "magnetic_order": "none"}, "notes_on_the_results": {"notes": ["The direction of the lowest principal value lies 1° from the normal to b and c.", "The conductivity would be 3% higher without four-phonon scattering, and unchanged in the relaxation-time approximation.", "Our own correction for the longest sound waves, which phono3py's mesh samples poorly, gives 13% of the conductivity.", "Tunnelling isn't calculated again for the mean values without four-phonon scattering, with one isotope of each element and in grains, but is held at 0.31 W/(m K).", "By the fitted force constants, the lowest optical mode at Γ is 118 cm⁻¹, moving the atoms mostly along c, with 89% of its kinetic energy on Sb and 11% on O; and the lowest mode of the waves that double the cell, at the zone-boundary point q = (1, 0, 0), is 60 cm⁻¹, moving the atoms mostly along c, with 81% of its kinetic energy on Sb and 19% on O.", "A separate calculation of its harmonic spectrum, by frozen waves, found no imaginary mode at its own wavevectors."]}, "run_times": {"this_property": ["Drawing of randomly displaced supercells: 2 s on 4 vCPUs (AMD EPYC).", "r²SCAN single point, 100 runs: from 8 s (42 atoms, 16 k-points) to 25 s (70 atoms, 12 k-points) on 16 vCPUs (AMD EPYC), summing to 23 min.", "r²SCAN single point, 4 runs (42 atoms, 12 k-points): 22 to 24 s each on 4 vCPUs (AMD EPYC), summing to 90 s.", "r²SCAN DFPT permittivity and Born charges with their ground state (14 atoms, 162 k-points, further k-points of its own for the field's response): 66 s on 16 vCPUs (AMD EPYC).", "phono3py and FourPhonon, phonon Boltzmann transport with three-phonon scattering and randomly sampled four-phonon processes, after a fit of force constants to given forces (14 atoms, 594 three-phonon q-points): 6.2 min on 16 vCPUs (Intel Xeon).", "Together these used 8.3 vCPU-hours."]}}